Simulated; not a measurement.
{"formula": "BaCrV2O8", "space_group": "P-3m1", "property": "magnetocrystalline anisotropy and orbital moments", "method": {"name": "r²SCAN with spin–orbit coupling, by second variation with a local stand-in for r²SCAN's exchange–correlation kernel in the spins' response", "program": "dft", "known_error": "On insulators with first-row d³ or high-spin d⁵ ions in our tests, it missed the measured anisotropy by up to 0.35 meV per magnetic atom."}, "notes": ["These values belong to the calculated collinear order, which may well not be the real one, and another order would have others.", "The finest k-mesh has 1,080 points, with 197 empty bands and a smearing of 0.1 eV.", "An element's sites are numbered as they come in the structure.", "The remaining notes are on the crystal's structure and ground state.", "r²SCAN+U can choose the wrong magnetic order, or give one to a crystal that really has none."], "caution": "Some of these results are doubtful; see the notes after them.", "values": {"anisotropy_constant_MJ_per_m3": null}, "structure": {"cell": {"a": 5.452, "c": 7.039}, "sites": [["Ba", "1a", 0, 0, 0], ["Cr", "1b", 0, 0, 0.5], ["V", "2d", "1/3", "2/3", 0.2662], ["O", "2d", "1/3", "2/3", 0.032], ["O", "6i", 0.1588, 0.8412, 0.3379]], "relaxed_in": "r²SCAN+U (U = 1 eV on Cr and 1 eV on V)", "starting_structure": "a calculated one from the Alexandria database"}, "ground_state": {"method": "r²SCAN+U", "program": "dft", "energy_above_hull_meV_per_atom": 53, "magnetic_order": "antiferromagnetic"}, "notes_on_the_results": {"notes": ["None of the figures below is given as a value, since r²SCAN loses the gap that the crystal has in its ground state.", "Spin–orbit coupling is added to the collinear state by second variation. In r²SCAN the spin moments within atomic spheres are Cr ±1.67; O2 ±0.03 and 0.00 μB. This calculation leaves out the U, so its moments and gap differ from the ground state's.", "The easiest direction comes out as a. Spins along [2 4 −3] cost 0.376 meV per magnetic atom more, and along [0.50 1 0.60], the hardest, 0.451. The barrier between the first two is K = 0.332 MJ/m³, to within about 0.140 from the k-points and their smearing. The order has less symmetry than the crystal, and this is for the domain whose spins are reversed by the shortest step along [110] and kept by that along a.", "Orbital moments within atomic spheres, in second variation, with the spins along a and then along [2 4 −3], and positive where parallel to the atom's spin: Cr −0.078 and −0.044 μB.", "In the calculated order, spins are opposed in 2/3 of the Cr–Cr pairs at 5.45 Å and in all at 7.04 Å. The real crystal's pattern can be another.", "The remaining notes are on the crystal's structure and ground state.", "In our tests on oxides of tetravalent or pentavalent Cr, so narrow a gap in r²SCAN with a U was typically a quarter of HSE06's. So it may be several times too narrow, though the only one that we could set against measurement was too wide."]}, "run_times": {"this_property": ["r²SCAN single point with force-theorem magnetic anisotropy, 3 runs (24 atoms, spin-polarised): from 49 s (45 k-points) to 9.7 min (135 k-points, 1,080-point k-mesh for the non-self-consistent bands) on 16 vCPUs (AMD EPYC), summing to 13 min.", "pymatgen, Ewald sums of magnetic dipoles: 2 s on 4 vCPUs (AMD EPYC).", "Together these used 3.5 vCPU-hours."]}}